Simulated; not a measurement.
{"formula": "Cs2(NH3)H2", "space_group": "Cm", "property": "effective masses", "method": {"name": "r²SCAN without spin–orbit coupling or phonons, as the bare bands' conductivity masses, averaged over each edge's carriers at 300 K", "program": "The DFT code and BoltzTraP2 26.3.1", "known_error": "In our tests against HSE06 with spin–orbit coupling, r²SCAN's mean masses were 8% off for the electrons of 12 semiconductors and 13% off for the holes of nine, which were mostly too light."}, "notes": ["A carrier's mass is the harmonic mean over directions.", "The distance to the next band is the least at one k-point, among the states within 0.1 eV of the edge.", "Coordinates of k are in the reciprocal axes of the conventional cell.", "The remaining notes are on the crystal's structure and ground state.", "The gap in r²SCAN is typically 20 to 30% too narrow, by our tests."], "values": {"electron_mass_mₑ": 1.2, "electron_masses_by_direction_mₑ": {"along b": 0.9, "at 25° from [101]": 1.1, "at 3° from [10−1]": 1.8}, "electron_density_of_states_mass_mₑ": 2.2, "effective_density_of_conduction_states_at_300_K_per_cm3": 8e+19, "conduction_bottom_at": "near k = (0.01, 0.33, 0)", "distance_to_the_next_conduction_band_eV": 0.51, "hole_mass_mₑ": 1.6, "hole_masses_by_direction_mₑ": {"at 4° from [101]": 0.83, "at 25° from [10−1]": 2.4, "along b": 3.3}, "hole_density_of_states_mass_mₑ": 1.7, "effective_density_of_valence_states_at_300_K_per_cm3": 5.5e+19, "valence_top_at": "zone-boundary point k = (1, 0, −0.5)", "distance_to_the_next_valence_band_eV": 0.27}, "structure": {"cell": {"a": 10.442, "b": 4.483, "c": 7.153, "beta": 96.34}, "sites": [["Cs", "2a", 0, 0, 0], ["Cs", "2a", 0.2964, 0, 0.3979], ["N", "2a", 0.555, 0, 0.6943], ["H", "2a", 0.0092, 0, 0.4407], ["H", "2a", 0.6345, 0, 0.7919], ["H", "2a", 0.7172, 0, 0.0789], ["H", "4b", 0.0562, 0.315, 0.6089]], "relaxed_in": "r²SCAN", "starting_structure": "a calculated one from the Alexandria database"}, "ground_state": {"method": "r²SCAN", "program": "dft", "energy_above_hull_meV_per_atom": 34, "magnetic_order": "none"}, "notes_on_the_results": {"notes": ["The remaining notes are on the crystal's structure and ground state.", "The crystal's relaxation began in space group P1 with 8 atoms in the primitive cell, and ended within 0.03 Å of the higher symmetry of space group Cm."]}, "run_times": {"this_property": ["r²SCAN single point with band energies, 5 runs (8 atoms, 60 k-points): from 7 s (bands at 169 k-points) to 12 s (bands at 320 k-points) on 16 vCPUs (Intel Xeon), summing to 51 s.", "r²SCAN single point with band energies (8 atoms, 60 k-points, bands at 1 k-point): 10 s on 4 vCPUs (Intel Xeon).", "BoltzTraP2, band interpolation and Boltzmann transport (8 atoms, 3 bands, 680 irreducible k-points): 11 s on 4 vCPUs (Intel Xeon).", "Together these used 15 vCPU-minutes."]}}